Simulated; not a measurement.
{"formula": "RbK2GaAs2", "space_group": "Ibam", "property": "band gap", "method": {"name": "HSE06, without phonons or spin–orbit coupling, but for the values that name the coupling", "program": "dft", "known_error": "In our tests on 150 semiconductors to which it gave 1 to 4 eV, HSE06 missed the measured gap by 0.3 eV on average, and was up to about 1 eV too narrow in ionic ones."}, "values": {"band_gap_eV": 1.08, "gap_type": "direct", "valence_top_at": "Γ", "conduction_bottom_at": "Γ", "least_direct_gap_eV": 1.08, "band_gap_with_spin_orbit_eV": 1.08}, "structure": {"cell": {"a": 8.328, "b": 13.71, "c": 6.772}, "sites": [["Rb", "4a", 0, 0, 0.25], ["K", "8j", 0.1868, 0.3209, 0], ["Ga", "4b", 0.5, 0, 0.25], ["As", "8j", 0.1723, 0.5914, 0]], "relaxed_in": "r²SCAN+rVV10", "starting_structure": "a calculated one from the Alexandria database"}, "ground_state": {"method": "r²SCAN+rVV10", "program": "dft", "energy_above_hull_meV_per_atom": 22, "band_gap_eV": 0.72, "magnetic_order": "none"}, "notes_on_the_results": {"notes": ["Spin–orbit coupling doesn't change the gap in r²SCAN on this structure, and so is taken not to change HSE06's."]}, "run_times": {"this_property": ["HSE06 single point with band energies (12 atoms, 48 k-points, bands at 3 k-points): 24 s on 16 vCPUs (Intel Xeon).", "r²SCAN single point, 2 runs (12 atoms): 9 s (32 k-points) and 19 s (120 k-points) on 4 vCPUs (Intel Xeon).", "r²SCAN single point with band energies (12 atoms, 72 k-points, bands at 76 k-points): 15 s on 16 vCPUs (Intel Xeon).", "r²SCAN single point with band energies (12 atoms, 72 k-points, bands at 4 k-points): 24 s on 4 vCPUs (Intel Xeon).", "r²SCAN+SOC single point with band energies (12 atoms, 48 k-points, with a search for the band edges over many further k-points): 27 s on 16 vCPUs (Intel Xeon).", "Together these used 21 vCPU-minutes.", "Of these, the runs added for a study of the band edges with spin–orbit coupling (methods run: r²SCAN, r²SCAN+SOC) used 15 vCPU-minutes.", "A calculation may also rest on runs that weren't added for it."]}}